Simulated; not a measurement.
{"property": "core-level binding energies and their shifts (XPS)", "surface": "fluorinated wurtzite ZnO(10-10), with 11.9 F per nm²", "species": "MoF6 (molybdenum hexafluoride), adsorbed whole. Its Mo is bonded to 1 O of the surface; 1 of its F is bonded to 2 Zn of the surface; 2 of its F are each bonded to 1 Zn of the surface. Within the slab 3 Zn–O bonds opened and 1 Zn–O bond formed.", "structure_from": "r²SCAN+rVV10 in our DFT code relaxed it, after a search with a learned potential. It's the lowest structure found in which the adsorbate stays whole, but the search also met a lower product of a reaction. In that functional it lies at -1.22 eV from the clean slab and the free adsorbate.", "series": ["Core levels after adsorption of compounds of Mo on fluorinated wurtzite ZnO(10-10), with 11.9 F per nm², changing the ligands", "Core levels after adsorption of the compounds MF6 on fluorinated wurtzite ZnO(10-10), with 11.9 F per nm², changing the central atom M", "Core levels after adsorption of MoF6 on fluorinated crystalline oxides, changing the oxide", "Core levels after adsorption of MoF6 on wurtzite ZnO(10-10), changing how the surface is ended"], "slab": "The slab was cut from the bulk crystal, with 4 bilayers, of which the lowest 2 are held. Some of the top layer's O were each exchanged for two F, at places that were sought with the learned potential PET-MAD and ranked in r²SCAN+rVV10. That layer is an oxyfluoride, with about a quarter of the F below the surface. Its back has the same ending, which is held too. Here its cell has 38 F, 64 Zn, 48 O and Mo in all, on 1.34 nm², which makes 0.75 of the added species per nm². The clean face is metastable, as a rearranged form of a slab of 144 atoms lies about 1.6 eV lower in r²SCAN+rVV10.", "definition": "A binding energy is the energy that takes one electron out of that atom's core shell, with the other electrons relaxed and the nuclei held, as in the main line of an X-ray photoelectron spectrum (XPS). It counts from the clean face's vacuum level, with the substrate's own lines held where they are on the clean face, as spectra are aligned in practice. A measured spectrum counts from the sample's Fermi level, and so lies several eV lower, so it's the distances between the lines here, the substrate's included, that compare with one. A shift is this line less the other, so that a positive one is a higher binding energy. Its initial-state part is the change in the depth of the shell's Kohn–Sham level without a hole, and its final-state part is the rest, which is negative where the hole is better screened. Satellites, multiplets and vibrations are left out.", "method": "Plane-wave PAW DFT in VASP 6.6.1, in r²SCAN, HSE06 and PBEsol, all on that one structure, with a cutoff of 450 eV, real-space projectors, Gaussian smearing of 0.05 eV, the Γ point, and the Coulomb kernel cut off across the vacuum. The PAW files are F, Zn, O and Mo_sv. Each energy is the difference of two self-consistent total energies, with and without the hole (ΔSCF). The hole is spherical and has no spin, and the rest of the core is frozen. The runs have no spin. The electron leaves the slab. Our own classical correction turns the thin slab, with a hole in every cell, into a thick solid with one hole. It treats the hole as a charge in a layered dielectric (after Komsa and Pasquarello, Phys. Rev. Lett. 110, 095505, 2013), whose permittivity is the slab's own answer to a field in r²SCAN. With a hole the bands' fillings are held, with few or no empty bands, so VASP's warnings of too few bands and of their order are expected. The energy is minimised until a step gains under 3 meV, or for at most 16 steps (twice, if those still gain over 30), in PBEsol from the ground state's orbitals, and then in each other functional from the last one's. That aims at the state which grows out of the ground state, though where the hole pulls an empty level down, electrons can drift into it. Charges are Bader's, from critic2, and count the hole's own. They're only a rough guide to a shift, since a hole makes its atom's basin swell, and the border between two atoms of one element moves easily. So a species' gain of Bader electrons overstates what the hole draws from the slab, most of all where its atom is bonded to the surface. A bond here is a distance within about 0.4 Å of the sum of two covalent radii.", "scale": "", "known_errors": "Our lab check was on OH, water and small molecules on oxides, half of them on TiO₂. r²SCAN missed 14 measured shifts between two lines of one element in one sample by 0.30 eV on average, or 11% of their mean size (HSE06 by 0.31 eV and PBEsol by 0.29 eV), and by 1.1 at most, and had the right sign in 14 of the 14 of 0.2 eV or more. It missed 4 distances between lines of unlike elements by 0.34 eV on average, or 0.16% (HSE06 by 0.26 eV and PBEsol by 0.53 eV), and by 0.5 at most. That met our own marks. It had no case like this one, with such a species on this sort of substrate, so these values' errors may be larger. A transition metal's own line in a compound is less sure: r²SCAN missed 6 measured shifts of Ti, Cr, Fe and Co between gases by 0.45 eV on average, or 18% (HSE06 by 0.30 eV). The scale of Mo and Zn is set in a metallic crystal, and carries over to other materials less well. On such scales r²SCAN's binding energies of gases were off from measurements by -0.1 to +0.1 eV for Sn, -1.2 to -0.3 eV for Ti, -1.1 to -0.3 eV for Cr, +0.3 to +0.4 eV for Fe and +0.2 to +0.9 eV for Co (at most 0.3%), and no other element was tested. A distance between such a line and another element's has that error too, and shifts between like compounds should be surer. On the molecules by which we chose the PAW files, r²SCAN's shifts differed on average from those of all-electron PySCF, whose whole core relaxes, by 0.17 eV for Mo (3%; 4 molecules; 0.04 eV in the final-state part alone), 0.03 eV for F (3%; 8 molecules; 0.01 eV in the final-state part alone), 0.14 eV for Zn (6%; 3 molecules; 0.29 eV in the final-state part alone) and 0.03 eV for O (2%; 8 molecules; 0.05 eV in the final-state part alone). In tests on a few insulators and semiconductors, a line moved by 0.03 eV on average and 0.16 at most with the holes twice as far apart, at the same coverage (21 holes, in PBEsol); by 0.03 eV on average and 0.10 at most with a thicker slab (9 holes, in PBEsol); by 0.01 eV on average and 0.08 at most with a finer k-mesh (15 holes, in PBEsol); by 0.03 eV on average and 0.13 at most with a cutoff of 600 eV and exact projectors (9 holes, in r²SCAN). Between our thin slabs of one compound, the distance of the substrate's own lines from each other varies by up to about 0.4 eV (0.7 in SrTiO₃). No shift of a surface species from a free molecule was checked against measurements, and such a one also has the error of the face's vacuum level. The lines are for this coverage, and include the field of the species in the other cells. In three PBEsol tests outside metals, a quarter of the coverage moved a line by 0.14 to 0.37 eV, or 14 to 27% of the species' change to the vacuum level. A line also depends on its structure: bonds 0.02 Å shorter moved one molecule's Hf 4f by 0.22 eV.", "doubts_on_the_structure": ["It counts as whole, but has 1 Mo–F bond stretched by over 18%, and so has gone part of the way to a reaction."], "not_calculated": "The lines of 3 further sorts of atom in or beside the species.", "substrate": {"about": "Its own lines are of a hole on one atom near the clean slab's middle, which is only 6 Å under its outermost atoms, moved by their initial-state shifts to the mean of that element's atoms there.", "binding_energy_eV": {"Zn 2p3/2": {"r²SCAN": 1027.9, "HSE06": 1028.14, "PBEsol": 1027.7}, "O 1s": {"r²SCAN": 537.17, "HSE06": 537.24, "PBEsol": 537.19}}, "standard_deviation_of_those_atoms'_levels_in_r²SCAN_eV": {"Zn": 0.08, "O": 0.09}, "electronic_permittivity_in_the_slab's_middle_in_r²SCAN": 4.3, "change_of_the_vacuum_level_from_the_clean_face's_in_r²SCAN_eV": -0.04}, "lines": [{"line": "Mo 3d5/2", "atom": "Mo1", "which_is": "Mo in MoF6, bonded to 6 F, and to O of the surface", "atoms_like_it_with_itself": 1, "bond_lengths_ang": {"F": [1.84, 1.85, 1.89, 1.98, 2.11, 2.26], "surface O": [1.7]}, "height_over_the_clean_face's_outermost_heavy_atom_ang": 0.3, "rerun": "So r²SCAN and HSE06 were run again from r²SCAN's own ground state, which stops sooner, with less of that transfer, and those are the values here. Where a transfer is real, the first value may be the better one. PBEsol's correction for the images takes the new dipole too. At first r²SCAN gave 240.81 eV.", "doubt": "Its energy was slow to settle, probably as electrons drifted into a level that the hole pulls down. So every functional's value may include some or all of that transfer, and a measured line may be split, or lie higher. The functionals differ by over 1 eV, which is far more than usual.", "binding_energy_eV": {"r²SCAN": 241.1, "HSE06": 242.3, "PBEsol": 240.3}, "shifts": [{"from": "free MoF6's Mo bonded to 6 F", "eV": {"r²SCAN": -2.57, "HSE06": -2.52, "PBEsol": -2.61}, "initial-state_part_in_r²SCAN_eV": -0.62, "final-state_part_in_r²SCAN_eV": -1.95}], "in_r²SCAN": {"bader_charge_without_and_with_the_hole_e": [3.0, 2.71], "species'_gain_of_bader_electrons_with_the_hole": 0.73, "correction_for_the_hole's_images_already_included_eV": 2.69}}, {"line": "F 1s", "atom": "F2", "which_is": "F in MoF6, bonded to Mo, and to 2 Zn of the surface", "atoms_like_it_with_itself": 1, "bond_lengths_ang": {"Mo": [2.26], "surface Zn": [2.03, 2.05]}, "height_over_the_clean_face's_outermost_heavy_atom_ang": -1.5, "binding_energy_eV": {"r²SCAN": 692.24, "HSE06": 692.36, "PBEsol": 691.99}, "shifts": [{"from": "free MoF6's F bonded to Mo", "eV": {"r²SCAN": -0.9, "HSE06": -0.85, "PBEsol": -1.1}, "initial-state_part_in_r²SCAN_eV": 0.33, "final-state_part_in_r²SCAN_eV": -1.23}], "in_r²SCAN": {"bader_charge_without_and_with_the_hole_e": [-0.75, -0.07], "species'_gain_of_bader_electrons_with_the_hole": 0.31, "correction_for_the_hole's_images_already_included_eV": 2.58}}, {"line": "F 1s", "atom": "F3", "which_is": "F in MoF6, bonded to Mo, and to Zn of the surface", "atoms_like_it_with_itself": 2, "bond_lengths_ang": {"Mo": [1.98], "surface Zn": [2.15]}, "height_over_the_clean_face's_outermost_heavy_atom_ang": -0.5, "binding_energy_eV": {"r²SCAN": 691.67, "HSE06": 691.78, "PBEsol": 691.45}, "shifts": [{"from": "free MoF6's F bonded to Mo", "eV": {"r²SCAN": -1.48, "HSE06": -1.43, "PBEsol": -1.65}, "initial-state_part_in_r²SCAN_eV": -0.41, "final-state_part_in_r²SCAN_eV": -1.07}], "in_r²SCAN": {"bader_charge_without_and_with_the_hole_e": [-0.69, -0.02], "species'_gain_of_bader_electrons_with_the_hole": 0.23, "range_of_the_like_atoms'_initial-state_shifts_from_this_one_eV": [0.0, 0.18], "correction_for_the_hole's_images_already_included_eV": 2.7}}, {"line": "F 1s", "atom": "F4", "which_is": "F in MoF6, bonded to Mo", "atoms_like_it_with_itself": 3, "bond_lengths_ang": {"Mo": [1.85]}, "height_over_the_clean_face's_outermost_heavy_atom_ang": 0.9, "doubt": "Its energy was slow to settle, probably as electrons drifted into a level that the hole pulls down. So every functional's value may include some or all of that transfer, and a measured line may be split, or lie higher. ", "binding_energy_eV": {"r²SCAN": 691.66, "HSE06": 691.84, "PBEsol": 691.47}, "shifts": [{"from": "free MoF6's F bonded to Mo", "eV": {"r²SCAN": -1.48, "HSE06": -1.37, "PBEsol": -1.62}, "initial-state_part_in_r²SCAN_eV": -0.23, "final-state_part_in_r²SCAN_eV": -1.25}], "in_r²SCAN": {"bader_charge_without_and_with_the_hole_e": [-0.55, 0.06], "species'_gain_of_bader_electrons_with_the_hole": 0.31, "range_of_the_like_atoms'_initial-state_shifts_from_this_one_eV": [-0.24, 0.32], "correction_for_the_hole's_images_already_included_eV": 2.84}}, {"line": "Zn 2p3/2", "atom": "Zn5", "which_is": "surface Zn bonded to O and 2 F, and to 2 F of the species", "atoms_like_it_with_itself": 1, "bond_lengths_ang": {"O": [1.94], "F": [1.96, 2.04], "species F": [2.05, 2.09]}, "height_over_the_clean_face's_outermost_heavy_atom_ang": -2.6, "binding_energy_eV": {"r²SCAN": 1029.11, "HSE06": 1029.42, "PBEsol": 1028.72}, "shifts": [{"from": "the substrate's own line", "eV": {"r²SCAN": 1.21, "HSE06": 1.29, "PBEsol": 1.02}, "initial-state_part_in_r²SCAN_eV": 0.47, "final-state_part_in_r²SCAN_eV": 0.74}], "in_r²SCAN": {"bader_charge_without_and_with_the_hole_e": [1.44, 2.06], "correction_for_the_hole's_images_already_included_eV": 2.47}}, {"line": "O 1s", "atom": "O6", "which_is": "surface O bonded to Zn, and to Mo of the species", "atoms_like_it_with_itself": 1, "bond_lengths_ang": {"Zn": [2.12], "species Mo": [1.7]}, "height_over_the_clean_face's_outermost_heavy_atom_ang": 0.9, "doubt": "Its energy was slow to settle, probably as electrons drifted into a level that the hole pulls down. So every functional's value may include some or all of that transfer, and a measured line may be split, or lie higher. ", "binding_energy_eV": {"r²SCAN": 538.52, "HSE06": 538.86, "PBEsol": 538.4}, "shifts": [{"from": "the substrate's own line", "eV": {"r²SCAN": 1.35, "HSE06": 1.62, "PBEsol": 1.21}, "initial-state_part_in_r²SCAN_eV": 1.19, "final-state_part_in_r²SCAN_eV": 0.16}], "in_r²SCAN": {"bader_charge_without_and_with_the_hole_e": [-0.79, -0.53], "correction_for_the_hole's_images_already_included_eV": 2.71}}, {"line": "Zn 2p3/2", "atom": "Zn7", "which_is": "surface Zn bonded to 2 O and F, and to F of the species", "atoms_like_it_with_itself": 1, "bond_lengths_ang": {"O": [1.93, 1.94], "F": [1.94], "species F": [2.03]}, "height_over_the_clean_face's_outermost_heavy_atom_ang": -2.6, "binding_energy_eV": {"r²SCAN": 1028.83, "HSE06": 1029.12, "PBEsol": 1028.52}, "shifts": [{"from": "the substrate's own line", "eV": {"r²SCAN": 0.93, "HSE06": 0.99, "PBEsol": 0.82}, "initial-state_part_in_r²SCAN_eV": 0.48, "final-state_part_in_r²SCAN_eV": 0.45}], "in_r²SCAN": {"bader_charge_without_and_with_the_hole_e": [1.36, 1.96], "correction_for_the_hole's_images_already_included_eV": 2.46}}, {"line": "Zn 2p3/2", "atom": "Zn8", "which_is": "surface Zn bonded to O and 2 F, and to F of the species", "atoms_like_it_with_itself": 1, "bond_lengths_ang": {"O": [1.89], "F": [1.89, 2.01], "species F": [2.15]}, "height_over_the_clean_face's_outermost_heavy_atom_ang": -1.2, "binding_energy_eV": {"r²SCAN": 1028.34, "HSE06": 1028.58, "PBEsol": 1028.07}, "shifts": [{"from": "the substrate's own line", "eV": {"r²SCAN": 0.44, "HSE06": 0.44, "PBEsol": 0.37}, "initial-state_part_in_r²SCAN_eV": -0.42, "final-state_part_in_r²SCAN_eV": 0.86}], "in_r²SCAN": {"bader_charge_without_and_with_the_hole_e": [1.46, 2.08], "correction_for_the_hole's_images_already_included_eV": 2.58}}], "agreement_of_the_functionals": {"shifts_whose_sign_they_agree_on": 8, "shifts_whose_sign_they_disagree_on": 0, "their_mean_span": "0.22 eV, or 17% of the shifts' mean size"}, "clean_face's_top_atoms'_binding_energies_in_r²SCAN_eV": ["F bonded to 2 Zn, 0.0 Å deep: 690.70", "Zn bonded to 2 O and 2 F, 1.2 Å deep: 1028.17", "O bonded to 3 Zn, 1.8 Å deep: 536.53", "F bonded to 3 Zn, 1.9 Å deep: 691.98", "Zn bonded to 3 F and O, 1.4 Å deep: 1028.73", "Zn bonded to 3 O and F, 2.6 Å deep: 1027.94", "O bonded to 4 Zn, 2.6 Å deep: 536.99", "F bonded to 2 Zn, 0.6 Å deep: 691.15"], "structure": {"about": "In Å, with z along the outward normal. The atoms with lines are numbered, and the rest of the species and the slab's nearest atoms follow.", "cell_ang": [[12.903, 0.0, 0.0], [0.0, 10.392, 0.0], [0.0, 0.0, 25.0]], "atoms": ["Mo1 0.00 0.00 0.00", "F2 0.28 1.23 -1.88", "F3 1.74 -0.47 -0.82", "F4 1.16 1.32 0.57", "Zn5 -1.28 0.47 -2.97", "O6 0.02 -1.59 0.59", "Zn7 1.96 1.02 -2.98", "Zn8 3.21 -1.89 -1.50", "F -1.69 0.64 -0.57", "F -0.46 -1.04 -1.77", "F -0.77 0.50 1.60", "O 2.24 -2.39 -3.05", "F 4.98 -1.98 -0.85", "O 2.00 2.95 -2.89", "O -1.29 0.12 -4.88", "O 1.85 0.24 -4.76", "F 3.58 0.18 -2.32", "F -3.03 -0.28 -2.49", "F 2.05 -3.14 -0.43", "F -1.67 2.44 -3.29", "Zn 0.19 -3.18 -0.79", "Zn 0.65 3.70 -1.54", "F -1.75 -2.68 -3.36", "F -1.76 -3.20 -0.84", "F 2.17 3.71 -0.37", "F -1.18 3.45 -0.97", "F 5.33 -2.60 -3.29", "Zn -3.18 -2.19 -1.71", "Zn 1.91 3.43 -4.79", "Zn -2.96 3.20 -1.71", "Zn 1.91 -4.24 -3.02", "Zn -1.35 -1.82 -5.10", "Zn 3.57 3.35 -1.66", "Zn 3.45 0.80 -5.80", "Zn 0.32 0.80 -5.82"]}, "run_times": ["the ground state of a slab in VASP, in PBEsol and then r²SCAN and then HSE06, with its answer to a field (151 atoms): 3,825 s on 16 vCPUs (Intel Xeon).", "a core hole of a slab in VASP, in PBEsol and then r²SCAN and then HSE06, 8 runs (151 atoms): 3,123 to 5,861 s each on 16 vCPUs (AMD EPYC, Intel Xeon).", "a core hole of a slab in VASP, in r²SCAN and then HSE06 (151 atoms): 6,102 s on 16 vCPUs (AMD EPYC)."]}